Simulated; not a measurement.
{"formula": "La4ZnAl", "space_group": "C2/m", "property": "plasma frequency and Fermi velocity", "method": {"name": "r²SCAN", "program": "The DFT code and BoltzTraP2 26.3.1", "known_error": "In our tests on 28 metals, its plasma frequencies missed the measured ones by 13% in the median and were mostly too high, most of all in the magnets Fe and FeSn, at 1.7 and 2.6 times the measured."}, "notes": ["BoltzTraP2 interpolated the bands from 853 irreducible k-points. The sums over the Fermi surface are at 300 K, without spin–orbit coupling. The plasma frequency is Drude's, unscreened. All electrons are taken to have one mean free path λ, which isn't calculated. Correlations that make electrons heavier are left out.", "These are the figures of the magnetic order that is given, and can change much with that order.", "The remaining notes are on the crystal's structure and ground state.", "r²SCAN can give a metal moments that are too large, or that the real one lacks, and can choose the wrong order."], "structure": {"cell": {"a": 12.752, "b": 3.889, "c": 7.833, "beta": 107.84}, "sites": [["La", "4i", 0.3557, 0, 0.6829], ["La", "4i", 0.3594, 0, 0.1747], ["Zn", "2a", 0, 0, 0], ["Al", "2c", 0, 0, 0.5]], "relaxed_in": "r²SCAN", "starting_structure": "a calculated one from the Alexandria database"}, "values": {"plasma_frequency_eV": 3.58, "rms_fermi_velocity_1e5_m_per_s": 4.52, "resistivity_times_mean_free_path_1e-16_ohm_m2": 18.4, "lowest_plasma_frequency_eV": 3.0, "highest_plasma_frequency_eV": 3.89, "resistivity_times_mean_free_path_along_best_axis_1e-16_ohm_m2": 15.7, "resistivity_times_mean_free_path_along_worst_axis_1e-16_ohm_m2": 25.9, "spin_polarisation_of_current_percent": 13}, "ground_state": {"method": "r²SCAN", "program": "dft", "energy_above_hull_meV_per_atom": 32, "magnetic_order": "ferromagnetic"}, "notes_on_the_results": {"notes": ["The plasma frequency is 3.89 eV along b, 3.78 along c and 3.00 normal to the bc plane, with a root mean square of 3.58.", "The resistivity times λ is 15.7 × 10⁻¹⁶ Ω m² along b, 16.5 along c and 25.9 normal to the bc plane, with a harmonic mean of 18.4.", "The mean plasma frequency is 2.69 eV for the majority spin and 2.36 eV for the minority spin, which add in squares. In these sums the two spins have 0.48 and 0.26 states per eV and atom, with root-mean-square velocities of 4.23 and 5.00 × 10⁵ m/s. With one relaxation time, the current's spin polarisation is 13%, in favour of the majority spin."]}, "run_times": {"this_property": ["r²SCAN single point with band energies, 5 runs (6 atoms, 648 k-points, spin-polarised): from 30 s (bands at 320 k-points) to 39 s (bands at 853 k-points) on 16 vCPUs (AMD EPYC), summing to 2.9 min.", "BoltzTraP2, band interpolation and Boltzmann transport, 3 runs (6 atoms, 12 bands): from 5 s (132 irreducible k-points) to 7 s (853 irreducible k-points) on 4 vCPUs (AMD EPYC), summing to 17 s.", "Together these used 47 vCPU-minutes."]}}